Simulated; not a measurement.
{"formula": "IrPtSb4", "space_group": "P2_1/c", "property": "Bader charges", "method": {"name": "r²SCAN, with Bader's analysis of the density", "program": "our DFT code", "known_error": "In our tests on over 100 crystals, our DFT code's and VASP's mean charges of an element differed by 0.01 e in the median, and by about 0.3 e at most, in perchlorates, where our DFT code's match a calculation with all the electrons."}, "notes": ["A Bader charge is not an oxidation state: in a salt it's usually smaller, and in an alloy it also counts how the atoms share the space.", "Our own script averages the atoms' charges, and gives any maximum of the density on a bond between two like atoms of a non-metal or metalloid to those atoms.", "Electrons between the atoms, as in an electride, count as an atom's unless the density has a maximum there.", "The values leave out spin–orbit coupling."], "values": {"mean_charges_e": {"Ir": -0.88, "Pt": -0.88, "Sb": 0.44}, "mean_basin_volumes_Å3": {"Ir": 22.2, "Pt": 23.0, "Sb": 22.6}}, "structure": {"cell": {"a": 6.469, "b": 6.48, "c": 6.479, "beta": 90.68}, "sites": [["Ir", "2a", 0, 0, 0], ["Pt", "2d", 0.5, 0, 0.5], ["Sb", "4e", 0.1199, 0.1284, 0.6305], ["Sb", "4e", 0.3702, 0.6246, 0.6214]], "relaxed_in": "r²SCAN", "starting_structure": "a calculated one from the Alexandria database"}, "ground_state": {"method": "r²SCAN", "program": "our DFT code", "energy_above_hull_meV_per_atom": 59, "magnetic_order": "none"}, "run_times": {"this_property": ["Our DFT code, r²SCAN single point with Bader charges (12 atoms, 320 k-points): 22 s on 16 vCPUs (AMD EPYC)."]}}